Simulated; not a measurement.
{"formula": "W2MoSe2S4", "space_group": "P-6m2", "property": "shifts of the vibrations at Γ with pressure", "method": {"name": "harmonic modes at Γ, from force constants by displacements in r²SCAN+rVV10, in cells with 2% less and more volume, with the shape and atoms relaxed", "program": "The DFT code, with our own scripts for the modes and their slopes", "known_error": "In our tests on 14 insulators without moments, half of 62 measured slopes, all under 10 cm⁻¹ per GPa, were met within 0.4, and nine in ten within 1.1."}, "notes": ["A Grüneisen parameter is −d ln ν/d ln V, and a slope is that times the frequency over the bulk modulus, both at zero pressure and 0 K.", "Under 50 cm⁻¹ neither a Grüneisen parameter nor a slope counts as a value, since a small error in the forces can change them much.", "In our tests, two codes' Grüneisen parameters differed by up to 0.15 for lines above 170 cm⁻¹, and mostly by up to 0.4 for those from 90 to 150, and none under 90 was compared. For a line near 90 cm⁻¹ that pressure softens fast, they were −5.9 and −4.4.", "Polar modes are taken at their transverse frequencies.", "The values leave out spin–orbit coupling.", "The remaining notes are on the crystal's structure and ground state.", "The gap in r²SCAN+rVV10 is typically 20 to 30% too narrow, by our tests."], "caution": "Some of these results are doubtful; see the notes after them.", "structure": {"cell": {"a": 3.21, "c": 19.655}, "sites": [["W", "2g", 0, 0, 0.327], ["Mo", "1c", "1/3", "2/3", 0], ["Se", "2g", 0, 0, 0.086], ["S", "2h", "1/3", "2/3", 0.2481], ["S", "2h", "1/3", "2/3", 0.4058]], "relaxed_in": "r²SCAN+rVV10", "starting_structure": "a calculated one from the Alexandria database"}, "values": {"highest_mode_slope_cm-1_per_GPa": 3.7, "highest_mode_gruneisen_parameter": 0.31, "least_gruneisen_parameter_of_modes_from_50_cm-1": 0.16, "modes": [{"frequency_cm-1": 5, "symmetry": "E″", "allowed_in": "Raman", "gruneisen_parameter": null, "slope_cm-1_per_GPa": null, "kinetic_energy_and_motion": "W 74%, S 26%"}, {"frequency_cm-1": 22, "symmetry": "E′", "allowed_in": "Raman and infrared", "gruneisen_parameter": null, "slope_cm-1_per_GPa": null, "kinetic_energy_and_motion": "Se 41%, W 25%, Mo 25%"}, {"frequency_cm-1": 33, "symmetry": "A1′", "allowed_in": "Raman", "gruneisen_parameter": null, "slope_cm-1_per_GPa": null, "kinetic_energy_and_motion": "W 75%, S 25%"}, {"frequency_cm-1": 37, "symmetry": "A2″", "allowed_in": "infrared", "gruneisen_parameter": null, "slope_cm-1_per_GPa": null, "kinetic_energy_and_motion": "Se 41%, W 25%, Mo 25%"}, {"frequency_cm-1": 172, "symmetry": "E″", "allowed_in": "Raman", "gruneisen_parameter": 0.21, "slope_cm-1_per_GPa": 1.0, "kinetic_energy_and_motion": "Se 100%"}, {"frequency_cm-1": 248, "symmetry": "A1′", "allowed_in": "Raman", "gruneisen_parameter": 0.29, "slope_cm-1_per_GPa": 2.0, "kinetic_energy_and_motion": "Se 100%; stretches Mo–Se"}, {"frequency_cm-1": 292, "symmetry": "E″", "allowed_in": "Raman", "gruneisen_parameter": 0.17, "slope_cm-1_per_GPa": 1.4, "kinetic_energy_and_motion": "S 100%; stretches W–S"}, {"frequency_cm-1": 292, "symmetry": "E′", "allowed_in": "Raman and infrared", "gruneisen_parameter": 0.22, "slope_cm-1_per_GPa": 1.8, "kinetic_energy_and_motion": "S 100%; stretches W–S"}, {"frequency_cm-1": 294, "symmetry": "E′", "allowed_in": "Raman and infrared", "gruneisen_parameter": 0.16, "slope_cm-1_per_GPa": 1.3, "kinetic_energy_and_motion": "Mo 62%, Se 38%; stretches Mo–Se"}, {"frequency_cm-1": 349, "symmetry": "E″", "allowed_in": "Raman", "gruneisen_parameter": 0.19, "slope_cm-1_per_GPa": 1.8, "kinetic_energy_and_motion": "S 74%, W 26%; stretches W–S"}, {"frequency_cm-1": 350, "symmetry": "E′", "allowed_in": "Raman and infrared", "gruneisen_parameter": 0.21, "slope_cm-1_per_GPa": 2.1, "kinetic_energy_and_motion": "S 74%, W 26%; stretches W–S"}, {"frequency_cm-1": 362, "symmetry": "A2″", "allowed_in": "infrared", "gruneisen_parameter": 0.17, "slope_cm-1_per_GPa": 1.7, "kinetic_energy_and_motion": "Mo 62%, Se 38%; stretches Mo–Se"}, {"frequency_cm-1": 420, "symmetry": "A2″", "allowed_in": "infrared", "gruneisen_parameter": 0.17, "slope_cm-1_per_GPa": 2.0, "kinetic_energy_and_motion": "S 100%; stretches W–S"}, {"frequency_cm-1": 422, "symmetry": "A1′", "allowed_in": "Raman", "gruneisen_parameter": 0.29, "slope_cm-1_per_GPa": 3.4, "kinetic_energy_and_motion": "S 100%; stretches W–S"}, {"frequency_cm-1": 432, "symmetry": "A2″", "allowed_in": "infrared", "gruneisen_parameter": 0.2, "slope_cm-1_per_GPa": 2.4, "kinetic_energy_and_motion": "S 74%, W 26%; stretches W–S"}, {"frequency_cm-1": 434, "symmetry": "A1′", "allowed_in": "Raman", "gruneisen_parameter": 0.31, "slope_cm-1_per_GPa": 3.7, "kinetic_energy_and_motion": "S 75%, W 25%; stretches W–S"}], "bulk_modulus_GPa": 36, "percent_change_of_axes_for_1_percent_of_volume": {"a": 0.11, "c": 0.79}}, "ground_state": {"method": "r²SCAN+rVV10", "program": "dft", "energy_above_hull_meV_per_atom": 20, "magnetic_order": "none"}, "notes_on_the_results": {"notes": ["The line at 5 cm⁻¹ would turn imaginary within the range of volume, so its slope holds only close to the relaxed crystal.", "The lowest frequency is too near zero to tell whether the crystal would distort, since for such a vibration a real one under 20 cm⁻¹ can't be told from an imaginary one.", "Its harmonic spectrum, by frozen waves, has a mode of 10i cm⁻¹ at A, so the crystal may distort at 0 K, and all of this is for the undistorted structure."]}, "run_times": {"this_property": ["r²SCAN+rVV10 relaxation in a fixed cell, 7 runs (9 atoms, 288 k-points): from 5 s (1 step) to 24 s (6 steps) on 16 vCPUs (AMD EPYC), summing to 97 s.", "r²SCAN+rVV10 finite-difference Γ-point phonons with their ground state, 4 runs (9 atoms): from 74 s (200 k-points) to 5.1 min (675 k-points) on 16 vCPUs (Intel Xeon), summing to 13 min.", "Together these used 3.9 vCPU-hours."]}}